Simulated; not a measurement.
{"formula": "CsSm(CO3)2", "space_group": "C2/c", "property": "point defect", "of": {"defect": "Sm on Cs's site"}, "method": {"name": "HSE06 supercell at one k-point, with the atoms held where r²SCAN left them after a search in PBEsol, and corrected for its size, with the 4f electrons of Sm held in the core, as many as Sm³⁺ has", "program": "VASP 6.6.1, with our DFT code for the band gap and the permittivities, and pydefect 0.10.1 for the correction", "known_error": "This sort of defect wasn't checked systematically, but donors' levels deeper than 0.1 eV were 0.3 eV from measured ones on average, and anion vacancies' 0.5 eV; any level at which the 4f shell of Sm gains or loses an electron is missing, and so is any charge that needs one."}, "notes": ["Charges from +2 to 0 were calculated, in a supercell of 80 atoms whose images lie 9.5 Å apart. There, at one mean-value k-point, away from Γ, VASP relaxed twelve defect structures with PBEsol, and then, with r²SCAN, the best at each charge that the defect held. A relaxation stops, often at its first step in the second functional, once it is predicted to gain under 4 meV more in the first or 8 meV in the second, and that gain is counted. One that runs out of steps may have up to 50 meV left. The size correction (after Kumagai and Oba) uses a static permittivity of 7.7 to 8.0 by axis.", "Only the nearest neighbours are listed, so longer bonds may be left out.", "The remaining notes are on the crystal's structure and ground state.", "Sm is calculated as trivalent, with its 4f electrons held in the core, so their moment and levels are left out. Its PAW file is pslibrary's, regenerated with an added f projector that was set by agreement with VASP.", "Sm's empty 4f level may really lie below the conduction band, and narrow the gap.", "The gap in r²SCAN is usually too narrow, unless a real 4f level lies inside it."], "caution": "Some of these results are doubtful; see the notes after them.", "values": {"host_band_gap_eV": 6.05, "stable_charges": [2, 0], "further_charges_may_be_stable": true, "transition_levels": [{"charges": "+2/0", "above_valence_band_eV": 3.88, "below_conduction_band_eV": 2.17}]}, "structure": {"cell": {"a": 9.132, "b": 9.396, "c": 7.411, "beta": 111.13}, "sites": [["Cs", "4e", 0, 0.1, 0.25], ["Sm", "4e", 0, 0.5951, 0.25], ["C", "8f", 0.2207, 0.3739, 0.2401], ["O", "8f", 0.0855, 0.3811, 0.0971], ["O", "8f", 0.1779, 0.2202, 0.753], ["O", "8f", 0.2438, 0.4671, 0.3742]], "relaxed_in": "r²SCAN", "starting_structure": "a calculated one from the Alexandria database"}, "ground_state": {"method": "r²SCAN", "program": "our DFT code", "energy_above_hull_meV_per_atom": 13, "magnetic_order_without_4f_moments": "none"}, "notes_on_the_results": {"notes": ["VASP then ran HSE06 on three of the defect's structures and on the perfect cell, with the atoms held. Those are the states that were stable in r²SCAN or might become so, and the hybrid hasn't tested any other charge. The valence-band top is the perfect cell's highest level, moved by r²SCAN's step from its k-point to the true top, and the gap of 6.0 eV is HSE06's by our DFT code. The 4f electrons of Sm are held in the core, so any band edge, level or trapping that they would bring is left out.", "As the Fermi level rises through the gap, the defect's charge goes from +2 to 0. (+2/0) lies 3.88 eV above the valence-band top and 2.17 eV below the conduction-band bottom. It takes more than one electron at once (negative U), and there the charge +1 lies 0.88 eV higher. No negative state was found to be stable in the gap.", "Counting from the valence-band top, the study from r²SCAN's energies, in the same gap, has (+2/0) at 3.72 eV.", "At a charge of +2, it has 7 O at 2.30 to 2.56 Å and 4 C at 2.77 to 3.40 Å, where Cs had 10 O at 2.99 to 3.42 Å and 4 C at 3.29 Å (of which 4 O are now 3.58 to 3.98 Å away), and lies 0.7 Å off the site, and one O atom has moved 1.2 Å towards the defect's site. At a charge of 0, it has 8 O at 2.18 to 3.60 Å and 3 C at 2.55 to 3.38 Å, where Cs had 10 O at 2.99 to 3.42 Å and 4 C at 3.29 Å (of which 1 C is now 3.55 Å away and 2 O are now 3.92 to 3.97 Å away), and lies 0.7 Å off the site, and 5 O atoms have moved 0.7 to 1.0 Å off their sites.", "No run was made at a negative charge, since the search stops where PBEsol shows no level of the defect's own for more electrons, so such a state isn't ruled out.", "HSE06 often makes so wide a gap too narrow, by a few tenths of an eV or, in the widest, by over 2 eV, so levels may lie further from one edge or both than is given, and one just inside the true gap may be missed.", "The remaining notes are on the crystal's structure and ground state.", "The crystal lies 13 meV per atom above another structure of this formula, one built by analogy with a form of CsPrC₂O₆, in space group P-1."]}, "run_times": {"this_property": ["Our DFT code, r²SCAN single point (20 atoms, 36 k-points): 16 s on 4 vCPUs (Intel Xeon).", "Our DFT code, HSE06 single point with band energies (20 atoms, 18 k-points, bands at 1 k-point): 37 s on 16 vCPUs (AMD EPYC).", "Our DFT code, r²SCAN single point with band energies (20 atoms, 63 k-points, bands at 4 k-points): 33 s on 4 vCPUs (Intel Xeon).", "Our DFT code, r²SCAN DFPT Γ-point phonons, permittivity and Born charges with their ground state (20 atoms, 36 k-points): 3.6 min on 16 vCPUs (AMD EPYC).", "pydefect, finite-size charge corrections, 12 runs: 2 to 3 s each on 4 vCPUs, summing to 30 s.", "Its runs, timed or not, include those on the perfect crystal, and the semilocal search for the defect's structures."]}}